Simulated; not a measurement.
{"formula": "LaIr6Si4", "space_group": "P-6m2", "property": "plasma frequency and Fermi velocity", "method": {"name": "r²SCAN", "program": "The DFT code and BoltzTraP2 26.3.1", "known_error": "In our tests on 28 metals, its plasma frequencies missed the measured ones by 13% in the median and were mostly too high, most of all in the magnets Fe and FeSn, at 1.7 and 2.6 times the measured."}, "notes": ["BoltzTraP2 interpolated the bands from 720 irreducible k-points. The sums over the Fermi surface are at 300 K, without spin–orbit coupling. The plasma frequency is Drude's, unscreened. All electrons are taken to have one mean free path λ, which isn't calculated. Correlations that make electrons heavier are left out."], "values": {"plasma_frequency_eV": 2.63, "rms_fermi_velocity_1e5_m_per_s": 3.7, "resistivity_times_mean_free_path_1e-16_ohm_m2": 30.1, "lowest_plasma_frequency_eV": 2.33, "highest_plasma_frequency_eV": 3.16, "resistivity_times_mean_free_path_along_best_axis_1e-16_ohm_m2": 24.0, "resistivity_times_mean_free_path_along_worst_axis_1e-16_ohm_m2": 34.4}, "structure": {"cell": {"a": 7.019, "c": 3.868}, "sites": [["La", "1a", 0, 0, 0], ["Ir", "3j", 0.5325, 0.4675, 0], ["Ir", "3k", 0.2001, 0.7999, 0.5], ["Si", "1c", "1/3", "2/3", 0], ["Si", "3k", 0.8001, 0.1999, 0.5]], "relaxed_in": "r²SCAN", "starting_structure": "a calculated one from the Alexandria database"}, "ground_state": {"method": "r²SCAN", "program": "dft", "energy_above_hull_meV_per_atom": 0, "magnetic_order": "none"}, "notes_on_the_results": {"notes": ["The plasma frequency is 2.33 eV in the ab plane and 3.16 along c, with a root mean square of 2.63. On their own k-mesh, these sums have 0.29 states per eV and atom at the Fermi level.", "The resistivity times λ is 34.4 × 10⁻¹⁶ Ω m² in the ab plane and 24.0 along c, with a harmonic mean of 30.1."]}, "run_times": {"this_property": ["r²SCAN single point with band energies (11 atoms, 360 k-points, bands at 56 k-points): 21 s on 4 vCPUs (AMD EPYC).", "r²SCAN single point with band energies, 6 runs (11 atoms, 360 k-points): from 14 s (bands at 273 k-points) to 33 s (bands at 720 k-points) on 16 vCPUs (AMD EPYC), summing to 2.0 min.", "BoltzTraP2, band interpolation and Boltzmann transport, 4 runs (11 atoms, 6 bands): from 4 s (126 irreducible k-points) to 9 s (720 irreducible k-points) on 4 vCPUs (AMD EPYC), summing to 23 s.", "Together these used 35 vCPU-minutes."]}}